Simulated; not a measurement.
{"formula": "KHg2F6", "space_group": "C2/m", "property": "Bader charges", "method": {"name": "r²SCAN+rVV10, with Bader's analysis of the density", "program": "our DFT code", "known_error": "In our tests on over 100 crystals, our DFT code's and VASP's mean charges of an element differed by 0.01 e in the median, and by about 0.3 e at most, in perchlorates, where our DFT code's match a calculation with all the electrons."}, "notes": ["A Bader charge is not an oxidation state: in a salt it's usually smaller, and in an alloy it also counts how the atoms share the space.", "Our own script averages the atoms' charges, and gives any maximum of the density on a bond between two like atoms of a non-metal or metalloid to those atoms.", "Electrons between the atoms, as in an electride, count as an atom's unless the density has a maximum there.", "The values leave out spin–orbit coupling."], "caution": "The crystal's structure or ground state is in some doubt; see the notes after the results.", "values": {"mean_charges_e": {"K": 0.92, "Hg": 1.46, "F": -0.64}, "mean_basin_volumes_Å3": {"K": 19.6, "Hg": 18.1, "F": 16.3}}, "structure": {"cell": {"a": 11.044, "b": 4.424, "c": 7.947, "beta": 119.39}, "sites": [["K", "2a", 0, 0, 0], ["Hg", "4i", 0.1851, 0, 0.616], ["F", "4i", 0.0215, 0, 0.3398], ["F", "4i", 0.3022, 0, 0.3902], ["F", "4i", 0.3458, 0, 0.8878]], "relaxed_in": "r²SCAN+rVV10", "starting_structure": "a calculated one from the Alexandria database"}, "ground_state": {"method": "r²SCAN+rVV10", "program": "our DFT code", "energy_above_hull_meV_per_atom": 83, "magnetic_order": "none"}, "notes_on_the_results": {"notes": ["The basins leave out 9% of the cell, where the density is under 0.001 electrons per bohr³.", "The remaining notes are on the crystal's structure and ground state.", "By the formula's charges, there are holes on its Hg or its anions, which r²SCAN+rVV10 may spread too far. So the real crystal may have moments or a gap, as most other salts with such holes do in our calculations."]}, "run_times": {"this_property": ["Our DFT code, r²SCAN+rVV10 single point with Bader charges (9 atoms, 525 k-points): 14 s on 16 vCPUs (Intel Xeon)."]}}